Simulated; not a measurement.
{"material": "amorphous Sc₀.₇Zn₀.₃O₁.₃₅ on monolayer WS₂", "family": "amorphous insulators on monolayer channels", "design": {"channel": "WS2", "host": "Sc", "guest": "Zn", "share": 0.3, "nitrogen": 0}, "what": "one periodic stack of amorphous Sc₀.₇Zn₀.₃O₁.₃₅ and monolayer WS₂, with two interfaces", "formula": "Sc38W12Zn16H8O77S24", "method": "A stack is periodic, with one perfect trigonal prismatic sheet of 12 formula units between the two faces of a film of the insulator. The film was melted and quenched alone by the learned potential PET-MAD, with every mass set to 25 u, and four hydrogens on each face, which extra anions balance (two H₂O in an oxide). Restraints kept it within 21 Å, the anions apart, and each hydrogen on an anion near its face. That potential, with D3's dispersion, laid the sheet on the film and set the stack's height. Then r²SCAN+rVV10 relaxed its atoms for up to about eight steps at Γ, and r²SCAN at one other k-point lined up the sheet and the film's middle by the potentials at their atoms. The insulator's edges are medians over 6 cells of the glass alone, which PET-MAD quenched and r²SCAN relaxed. They are from PBE0 with 1/ε∞ of exact exchange, in one snapshot of PET-MAD's zero-point and 300 K vibrations. The sheet is cut from the 2H crystal, as r²SCAN+rVV10 relaxes that. Its edges are the free sheet's in HSE06, each moved as spin–orbit coupling moves r²SCAN's. The code is our DFT code, but for the crystal, the spin–orbit shifts and the glass's ε∞, which are VASP's.", "check_against_measurements": {"summary": "This method failed its check, against 20 barriers for holes by photoemission on MoS₂ and WS₂ of one or more layers. A change of insulator was 1.31 eV off (root mean square), where 0.5 was allowed and predicting no change gives 1.28. The values were 1.0 eV off, and the worst, one each of TiO₂ and ZnO, 2.5 eV. Three changes of channel on silica were 0.95 eV off, against 0.57. Six conduction edges by internal photoemission were from 0.4 eV too low to 1.4 eV too high. These figures are from before hydrogen was tethered to the anions in the melt. The channel's gap, which the barrier for electrons subtracts, is unchecked, as are the density, the permittivity and the bonds.", "properties": {}}, "caveats": ["The barriers rest on the dipoles of the film's faces, which the potential and the assumed amount of hydrogen set, and the standard errors leave that out. The potential feels no long-range field, and nothing keeps a film unpolarised. So a stack's barriers are for the film's middle, between faces whose own can differ by 2 eV. An insulator that is grown on a sheet may meet it quite differently, and its screening of the sheet's gap isn't included.", "A stack has a gap if r²SCAN gives it over 0.3 eV at its one k-point. The others are averaged in, and the mean is unsound if they are the majority.", "By our own rule, a cell is partly crystallised if its cations' strongest Bragg peak is over half a perfect crystal's. Glassy ones have 0.15 to 0.4 of it, and some lie between.", "The hybrid's gaps of these glasses can miss those of real films by about 2 eV either way. Silica's is 9.9 eV against a measured 8.9 (Afanas'ev and Stesmans, 2000).", "The quick quench leaves defects in some films, such as molecules of water, or silicon with under four anions."], "this_stack": {"electron_barrier_ev": 2.207, "hole_barrier_ev": 0.924, "r2scan_gap_at_one_k_point_ev": 1.99}, "mean_of_all_stacks": {"electron_barrier_ev": 2.009, "hole_barrier_ev": 1.124, "percent_with_a_gap": 100.0}, "partly_crystallised": false, "strongest_bragg_peak_of_the_cations": 0.339, "closest_pair_across_without_hydrogen": {"atoms": "S–Zn", "angstrom": 2.29}, "hydrogens_on_no_anion": 0, "quench_ps": 14.1, "structure_from_learned_potential": {"lattice_angstrom": [[10.97, 0.0, 0.0], [-5.485, 9.5, 0.0], [0.0, 0.0, 22.971]], "sites_fractional": [["W", 0.1115, 0.6055, 0.0539], ["S", 0.7779, 0.2715, 0.9856], ["S", 0.7768, 0.2728, 0.1218], ["W", 0.278, 0.9387, 0.0538], ["S", 0.9446, 0.6054, 0.9861], ["S", 0.9432, 0.6053, 0.1213], ["W", 0.1113, 0.1061, 0.0548], ["S", 0.7762, 0.7716, 0.9859], ["S", 0.7766, 0.7712, 0.1212], ["W", 0.2753, 0.4368, 0.0538], ["S", 0.9444, 0.1064, 0.9875], ["S", 0.943, 0.105, 0.1223], ["W", 0.4449, 0.7746, 0.0532], ["S", 0.1102, 0.4388, 0.986], ["S", 0.1108, 0.4398, 0.1225], ["W", 0.4424, 0.2706, 0.0534], ["S", 0.1115, 0.9405, 0.9869], ["S", 0.1104, 0.9379, 0.1219], ["W", 0.6113, 0.605, 0.0523], ["S", 0.2756, 0.2714, 0.9859], ["S", 0.2778, 0.2722, 0.1225], ["W", 0.7757, 0.9377, 0.0541], ["S", 0.4425, 0.605, 0.9848], ["S", 0.4449, 0.6062, 0.1186], ["W", 0.6113, 0.1052, 0.0535], ["S", 0.278, 0.7725, 0.9858], ["S", 0.2777, 0.7726, 0.1219], ["W", 0.7775, 0.4377, 0.053], ["S", 0.4438, 0.1045, 0.9856], ["S", 0.4445, 0.1056, 0.1216], ["W", 0.9431, 0.7719, 0.0534], ["S", 0.6086, 0.4359, 0.9851], ["S", 0.6106, 0.4377, 0.1201], ["W", 0.944, 0.2733, 0.0546], ["S", 0.6117, 0.9391, 0.985], ["S", 0.6108, 0.9394, 0.122], ["Sc", 0.5789, 0.8879, 0.5638], ["O", 0.3324, 0.1669, 0.6071], ["O", 0.0493, 0.1404, 0.3637], ["Sc", 0.1694, 0.3087, 0.4211], ["O", 0.438, 0.5812, 0.7358], ["O", 0.7411, 0.1553, 0.4954], ["O", 0.5054, 0.0875, 0.3966], ["O", 0.1209, 0.7842, 0.8827], ["Sc", 0.1085, 0.785, 0.7281], ["Sc", 0.2904, 0.9584, 0.6198], ["O", 0.1168, 0.1763, 0.5036], ["O", 0.9553, 0.5545, 0.7723], ["Sc", 0.9208, 0.7609, 0.6078], ["Sc", 0.8906, 0.0787, 0.4768], ["O", 0.6512, 0.3738, 0.3176], ["O", 0.4401, 0.0771, 0.6876], ["O", 0.4986, 0.9078, 0.4801], ["Sc", 0.1097, 0.9479, 0.8426], ["Sc", 0.0024, 0.437, 0.3145], ["O", 0.5115, 0.7355, 0.6313], ["Sc", 0.3398, 0.6957, 0.4754], ["Sc", 0.499, 0.5601, 0.5873], ["Zn", 0.4884, 0.394, 0.3042], ["O", 0.349, 0.4502, 0.2598], ["Zn", 0.0283, 0.3043, 0.6749], ["O", 0.6656, 0.3632, 0.7229], ["O", 0.7001, 0.6425, 0.7513], ["O", 0.9224, 0.574, 0.5532], ["O", 0.5997, 0.2735, 0.8378], ["O", 0.9508, 0.6455, 0.6655], ["O", 0.6324, 0.0192, 0.3058], ["O", 0.7688, 0.6062, 0.8732], ["Zn", 0.2863, 0.8174, 0.8413], ["O", 0.6412, 0.2899, 0.5728], ["Sc", 0.4006, 0.5934, 0.8207], ["O", 0.5232, 0.8538, 0.7324], ["O", 0.8532, 0.9189, 0.2986], ["O", 0.9948, 0.2447, 0.2613], ["O", 0.1467, 0.5055, 0.691], ["Zn", 0.8086, 0.5592, 0.722], ["O", 0.9328, 0.2809, 0.7516], ["O", 0.7867, 0.927, 0.7682], ["Sc", 0.7148, 0.4831, 0.5253], ["Sc", 0.9717, 0.9217, 0.3728], ["O", 0.7913, 0.1254, 0.8537], ["O", 0.6567, 0.5882, 0.2363], ["O", 0.4581, 0.9839, 0.575], ["Sc", 0.6998, 0.7234, 0.3034], ["O", 0.1789, 0.6459, 0.312], ["O", 0.2895, 0.4018, 0.5843], ["Sc", 0.4489, 0.1064, 0.7845], ["Sc", 0.5248, 0.1057, 0.4996], ["O", 0.9412, 0.5166, 0.3857], ["Sc", 0.8512, 0.0889, 0.3249], ["O", 0.7908, 0.948, 0.543], ["O", 0.0049, 0.308, 0.4663], ["Zn", 0.2217, 0.1557, 0.6768], ["O", 0.3247, 0.2054, 0.3114], ["O", 0.4616, 0.4463, 0.8306], ["Sc", 0.1418, 0.4044, 0.5389], ["O", 0.8831, 0.7154, 0.349], ["O", 0.0832, 0.0981, 0.7926], ["O", 0.1876, 0.7328, 0.4428], ["O", 0.6395, 0.1156, 0.7623], ["O", 0.2456, 0.9353, 0.7816], ["Zn", 0.9699, 0.958, 0.7247], ["O", 0.3001, 0.1337, 0.8657], ["O", 0.2021, 0.4093, 0.8274], ["O", 0.533, 0.4533, 0.6521], ["O", 0.5242, 0.6943, 0.5134], ["O", 0.4649, 0.9728, 0.8481], ["O", 0.2326, 0.768, 0.6615], ["O", 0.3553, 0.3131, 0.4228], ["O", 0.1091, 0.8635, 0.5599], ["O", 0.161, 0.9383, 0.376], ["Sc", 0.3397, 0.1252, 0.391], ["O", 0.333, 0.096, 0.4849], ["Zn", 0.4874, 0.6006, 0.2138], ["Zn", 0.7538, 0.7735, 0.5012], ["O", 0.8341, 0.2544, 0.3556], ["O", 0.7664, 0.9841, 0.4041], ["O", 0.7144, 0.0584, 0.6251], ["Zn", 0.8733, 0.024, 0.6201], ["Zn", 0.6333, 0.199, 0.332], ["O", 0.4333, 0.7221, 0.3926], ["Sc", 0.6495, 0.7734, 0.7058], ["O", 0.8316, 0.8487, 0.6598], ["Zn", 0.5859, 0.0274, 0.686], ["Sc", 0.8454, 0.3266, 0.436], ["Sc", 0.5349, 0.2704, 0.6462], ["Sc", 0.1908, 0.2712, 0.2915], ["O", 0.0379, 0.139, 0.6665], ["Sc", 0.4927, 0.5279, 0.4459], ["Sc", 0.088, 0.472, 0.7804], ["O", 0.2843, 0.4896, 0.4671], ["Sc", 0.2647, 0.2699, 0.8163], ["O", 0.9647, 0.7959, 0.7897], ["O", 0.6939, 0.3678, 0.4513], ["Sc", 0.5632, 0.9316, 0.3975], ["O", 0.5053, 0.4306, 0.5221], ["Sc", 0.3469, 0.6864, 0.6973], ["O", 0.1819, 0.4146, 0.346], ["Sc", 0.7477, 0.5216, 0.3839], ["O", 0.1155, 0.9356, 0.6769], ["O", 0.1981, 0.6122, 0.5509], ["O", 0.7116, 0.6114, 0.4553], ["Zn", 0.1246, 0.9854, 0.4954], ["Zn", 0.9252, 0.1272, 0.796], ["Sc", 0.0638, 0.5709, 0.6207], ["Sc", 0.9492, 0.6239, 0.8535], ["O", 0.9426, 0.9134, 0.4595], ["Sc", 0.7663, 0.3038, 0.7906], ["Sc", 0.0949, 0.7236, 0.3683], ["Sc", 0.3441, 0.6129, 0.3201], ["Sc", 0.7676, 0.7652, 0.8276], ["O", 0.5288, 0.739, 0.2738], ["Sc", 0.5214, 0.4509, 0.739], ["O", 0.2674, 0.6703, 0.7883], ["O", 0.5701, 0.5599, 0.3588], ["Sc", 0.6137, 0.9485, 0.8134], ["O", 0.3531, 0.2474, 0.7422], ["O", 0.8982, 0.4464, 0.2481], ["Zn", 0.7823, 0.2324, 0.5771], ["O", 0.9458, 0.4301, 0.8595], ["O", 0.5813, 0.7589, 0.8478], ["Sc", 0.3201, 0.2586, 0.5325], ["Zn", 0.6039, 0.4283, 0.8723], ["Zn", 0.0835, 0.6995, 0.5102], ["O", 0.9773, 0.3557, 0.5989], ["O", 0.7295, 0.6553, 0.5726], ["O", 0.9225, 0.9189, 0.8808], ["H", 0.8041, 0.424, 0.26], ["H", 0.9605, 0.2503, 0.2234], ["H", 0.5837, 0.9406, 0.2788], ["H", 0.7095, 0.554, 0.2156], ["H", 0.9114, 0.9806, 0.9072], ["H", 0.9579, 0.3854, 0.8933], ["H", 0.3667, 0.1425, 0.895], ["H", 0.8092, 0.1398, 0.8948]]}, "structure_after_r2scan": {"lattice_angstrom": [[10.97, 0.0, 0.0], [-5.485, 9.5, 0.0], [0.0, 0.0, 22.971]], "sites_fractional": [["W", 0.0989, 0.5946, 0.0565], ["S", 0.7657, 0.2598, 0.9874], ["S", 0.7635, 0.261, 0.1244], ["W", 0.2648, 0.9268, 0.0563], ["S", 0.9333, 0.5941, 0.9874], ["S", 0.9304, 0.5944, 0.1238], ["W", 0.0983, 0.0942, 0.0569], ["S", 0.7646, 0.7615, 0.9866], ["S", 0.7653, 0.7617, 0.123], ["W", 0.2634, 0.4256, 0.0565], ["S", 0.9332, 0.0963, 0.9888], ["S", 0.9298, 0.0925, 0.1247], ["W", 0.4325, 0.7631, 0.0559], ["S", 0.0983, 0.4273, 0.9883], ["S", 0.0985, 0.4282, 0.1253], ["W", 0.4298, 0.2591, 0.0555], ["S", 0.0999, 0.9297, 0.9884], ["S", 0.0972, 0.9258, 0.1246], ["W", 0.6004, 0.5944, 0.0543], ["S", 0.2627, 0.2607, 0.9878], ["S", 0.2651, 0.2601, 0.1252], ["W", 0.7643, 0.9272, 0.0553], ["S", 0.43, 0.5937, 0.9875], ["S", 0.4344, 0.595, 0.1219], ["W", 0.5986, 0.0939, 0.0556], ["S", 0.2658, 0.7608, 0.9878], ["S", 0.2655, 0.7611, 0.1249], ["W", 0.7652, 0.4268, 0.0551], ["S", 0.4311, 0.0925, 0.9876], ["S", 0.4319, 0.0942, 0.1243], ["W", 0.9313, 0.7612, 0.0549], ["S", 0.5963, 0.4246, 0.9864], ["S", 0.5979, 0.4259, 0.1225], ["W", 0.9315, 0.2614, 0.057], ["S", 0.5979, 0.9276, 0.9867], ["S", 0.5992, 0.9286, 0.1244], ["Sc", 0.583, 0.8933, 0.5634], ["O", 0.3348, 0.1692, 0.6079], ["O", 0.0547, 0.1449, 0.3629], ["Sc", 0.1761, 0.3143, 0.4199], ["O", 0.4385, 0.5829, 0.735], ["O", 0.746, 0.1597, 0.4944], ["O", 0.5129, 0.0949, 0.3953], ["O", 0.1204, 0.7828, 0.8846], ["Sc", 0.1125, 0.7888, 0.7282], ["Sc", 0.2949, 0.9614, 0.6196], ["O", 0.1244, 0.1838, 0.5015], ["O", 0.9479, 0.5488, 0.7712], ["Sc", 0.9243, 0.7663, 0.6066], ["Sc", 0.8958, 0.0849, 0.4767], ["O", 0.6562, 0.3822, 0.3125], ["O", 0.4463, 0.0814, 0.6882], ["O", 0.5036, 0.9134, 0.4789], ["Sc", 0.1075, 0.9479, 0.844], ["Sc", 0.0121, 0.442, 0.3149], ["O", 0.5152, 0.7396, 0.6313], ["Sc", 0.3454, 0.7014, 0.474], ["Sc", 0.5025, 0.5648, 0.5863], ["Zn", 0.4802, 0.3867, 0.3136], ["O", 0.355, 0.4487, 0.262], ["Zn", 0.0325, 0.3089, 0.6736], ["O", 0.669, 0.3689, 0.7184], ["O", 0.6989, 0.6423, 0.7525], ["O", 0.927, 0.5805, 0.5523], ["O", 0.6017, 0.2809, 0.8337], ["O", 0.9552, 0.6514, 0.6646], ["O", 0.6362, 0.0217, 0.3051], ["O", 0.7701, 0.6068, 0.8761], ["Zn", 0.2871, 0.8204, 0.8415], ["O", 0.6435, 0.2931, 0.57], ["Sc", 0.3988, 0.5946, 0.8196], ["O", 0.5253, 0.8564, 0.7333], ["O", 0.8572, 0.9228, 0.2985], ["O", 0.0009, 0.2418, 0.2596], ["O", 0.1483, 0.5095, 0.6905], ["Zn", 0.8114, 0.5699, 0.7202], ["O", 0.9317, 0.2836, 0.7504], ["O", 0.7881, 0.9266, 0.7696], ["Sc", 0.7188, 0.4881, 0.5239], ["Sc", 0.9747, 0.9262, 0.3727], ["O", 0.8019, 0.09, 0.8636], ["O", 0.68, 0.5988, 0.231], ["O", 0.4624, 0.99, 0.5741], ["Sc", 0.7076, 0.7267, 0.3011], ["O", 0.1847, 0.6512, 0.3114], ["O", 0.2925, 0.4064, 0.5831], ["Sc", 0.4501, 0.1079, 0.7839], ["Sc", 0.5292, 0.1112, 0.4984], ["O", 0.9464, 0.5202, 0.3839], ["Sc", 0.8556, 0.0935, 0.3229], ["O", 0.7957, 0.954, 0.5433], ["O", 0.0104, 0.3139, 0.4647], ["Zn", 0.2233, 0.1568, 0.6776], ["O", 0.3233, 0.1974, 0.3095], ["O", 0.4596, 0.4473, 0.8304], ["Sc", 0.145, 0.4094, 0.537], ["O", 0.8887, 0.7199, 0.3481], ["O", 0.08, 0.0967, 0.7948], ["O", 0.1932, 0.7377, 0.4416], ["O", 0.6459, 0.1194, 0.7652], ["O", 0.2463, 0.9377, 0.7829], ["Zn", 0.972, 0.9609, 0.7253], ["O", 0.298, 0.1349, 0.8677], ["O", 0.2013, 0.4108, 0.8264], ["O", 0.5312, 0.4535, 0.6509], ["O", 0.5299, 0.7011, 0.5129], ["O", 0.4667, 0.9765, 0.8492], ["O", 0.2352, 0.7717, 0.6611], ["O", 0.3652, 0.3233, 0.4157], ["O", 0.1153, 0.8698, 0.5599], ["O", 0.1631, 0.9408, 0.3766], ["Sc", 0.3423, 0.1257, 0.3905], ["O", 0.3381, 0.104, 0.4837], ["Zn", 0.4982, 0.5906, 0.2165], ["Zn", 0.7581, 0.7791, 0.501], ["O", 0.8379, 0.2595, 0.3536], ["O", 0.7746, 0.9925, 0.4036], ["O", 0.718, 0.0639, 0.6253], ["Zn", 0.8754, 0.027, 0.6208], ["Zn", 0.6392, 0.2066, 0.3296], ["O", 0.4418, 0.7263, 0.3917], ["Sc", 0.6509, 0.7755, 0.7065], ["O", 0.8338, 0.8512, 0.6602], ["Zn", 0.5939, 0.0327, 0.6879], ["Sc", 0.8494, 0.3302, 0.4345], ["Sc", 0.5384, 0.2727, 0.6443], ["Sc", 0.1917, 0.2684, 0.2916], ["O", 0.0404, 0.1423, 0.6672], ["Sc", 0.4985, 0.5351, 0.4445], ["Sc", 0.0884, 0.4744, 0.7794], ["O", 0.2908, 0.4946, 0.4663], ["Sc", 0.2634, 0.2702, 0.8171], ["O", 0.9655, 0.7917, 0.7915], ["O", 0.6987, 0.3733, 0.4492], ["Sc", 0.5706, 0.9375, 0.3968], ["O", 0.5081, 0.4349, 0.5202], ["Sc", 0.351, 0.6909, 0.6958], ["O", 0.1853, 0.4192, 0.3447], ["Sc", 0.7533, 0.5267, 0.3827], ["O", 0.1191, 0.9394, 0.6778], ["O", 0.203, 0.6182, 0.5498], ["O", 0.7173, 0.617, 0.4543], ["Zn", 0.1297, 0.9906, 0.4947], ["Zn", 0.9217, 0.1301, 0.7933], ["Sc", 0.0669, 0.5759, 0.6197], ["Sc", 0.9491, 0.623, 0.8534], ["O", 0.9466, 0.9181, 0.4598], ["Sc", 0.7675, 0.3186, 0.7825], ["Sc", 0.0986, 0.7284, 0.3674], ["Sc", 0.3503, 0.6179, 0.3188], ["Sc", 0.7677, 0.765, 0.8291], ["O", 0.5348, 0.7395, 0.2711], ["Sc", 0.5195, 0.4511, 0.7378], ["O", 0.2663, 0.6732, 0.7876], ["O", 0.5795, 0.5663, 0.3572], ["Sc", 0.6159, 0.9491, 0.8156], ["O", 0.3533, 0.247, 0.7434], ["O", 0.9137, 0.4335, 0.2418], ["Zn", 0.7858, 0.2358, 0.576], ["O", 0.9433, 0.4252, 0.8587], ["O", 0.5803, 0.757, 0.8475], ["Sc", 0.3237, 0.2635, 0.5344], ["Zn", 0.6031, 0.4314, 0.8714], ["Zn", 0.091, 0.7064, 0.5099], ["O", 0.981, 0.3604, 0.5976], ["O", 0.7321, 0.6586, 0.5721], ["O", 0.9213, 0.9159, 0.8853], ["H", 0.8234, 0.4265, 0.2491], ["H", 0.9646, 0.2706, 0.2272], ["H", 0.5888, 0.9418, 0.2785], ["H", 0.6796, 0.513, 0.2424], ["H", 0.9005, 0.992, 0.8891], ["H", 0.9673, 0.3869, 0.8916], ["H", 0.3702, 0.139, 0.893], ["H", 0.7997, 0.1641, 0.8852]]}, "definitions": "The barrier for holes is the channel's valence edge less the insulator's, and that for electrons is the insulator's conduction edge less the channel's. By our own rule, the glass's valence edge passes over one filled level for every 20 anions, which in oxides usually puts it 0.2 to 0.7 eV under the highest, and with nitrogen can put it further. Its conduction edge passes over up to as many empty levels that are spread over fewer than ten atoms.", "run_times": ["r²SCAN and HSE06 on the channel in our DFT code, 2 runs (3 to 12 atoms): 22 to 28 s each on 16 vCPUs (AMD EPYC, Intel Xeon).", "melt, quench and vibrations of the glass with PET-MAD, 6 runs (115 atoms): 2,001 to 2,467 s each on 4 vCPUs (AMD EPYC).", "r²SCAN relaxation of the glass in our DFT code, 6 runs (115 atoms): 135 to 514 s each on 16 vCPUs (AMD EPYC, Intel Xeon).", "levels of the glass in our DFT code, once with HSE06 and twice with dielectric-dependent PBE0, 6 runs (115 atoms): 299 to 653 s each on 16 vCPUs (AMD EPYC, Intel Xeon).", "melt and quench of the film with PET-MAD, 16 runs (139 atoms): 829 to 2,137 s each on 4 vCPUs (AMD EPYC, Intel Xeon).", "relaxation of the sheet on the film with PET-MAD and D3, 16 runs (175 atoms): 298 to 746 s each on 4 vCPUs (AMD EPYC, Intel Xeon).", "r²SCAN+rVV10 relaxation of the stack in our DFT code, 16 runs (175 atoms): 51 to 235 s each on 16 vCPUs (AMD EPYC, Intel Xeon)."]}